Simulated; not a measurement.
{"formula": "BaPd(IO3)4", "space_group": "P1", "property": "elastic stiffness", "method": {"name": "r²SCAN, from the stresses under strains of about 1% with the atoms relaxed, at 0 K", "program": "dft", "known_error": "In our tests of r²SCAN on semiconductors and insulators without moments, the bulk modulus was typically 6% from the measured one (167 crystals), and the shear modulus 4%, mostly too high (57)."}, "notes": ["The constants are the independent ones, in Voigt's notation, with x along a and y in the plane of a and b.", "The first three moduli are a polycrystal's, as Hill's means of Reuss's and Voigt's bounds, and they give the sound speeds and the Debye temperature. The hydrostatic bulk modulus is a single crystal's, in the limit of zero pressure. The minimum conductivity is Cahill's estimate of what vibrations alone would carry in the same solid fully disordered, at high temperature, and isn't the crystal's.", "An elastically stable crystal can still have unstable vibrations.", "The values leave out spin–orbit coupling.", "The remaining notes are on the crystal's structure and ground state.", "In our tests on compounds of Rh, Ir, Pd, Pt or Au with oxygen or a halogen, the gap in r²SCAN was typically 30 to 50% narrower than HSE06's, which may itself be too wide."], "structure": {"cell": {"a": 5.835, "b": 7.374, "c": 8.109, "alpha": 105.35, "beta": 94.36, "gamma": 112.66}, "sites": [["Ba", "1a", 0.0008, 0.0003, 0.0003], ["Pd", "1a", 0.2191, 0.9977, 0.4747], ["I", "1a", 0.3011, 0.6928, 0.6898], ["I", "1a", 0.3075, 0.6432, 0.1739], ["I", "1a", 0.6111, 0.3441, 0.848], ["I", "1a", 0.6823, 0.308, 0.3425], ["O", "1a", 0.0326, 0.3955, 0.0943], ["O", "1a", 0.0801, 0.7809, 0.5928], ["O", "1a", 0.111, 0.7894, 0.2356], ["O", "1a", 0.1692, 0.697, 0.8862], ["O", "1a", 0.2919, 0.2109, 0.7066], ["O", "1a", 0.3401, 0.2131, 0.3528], ["O", "1a", 0.424, 0.6436, 0.3865], ["O", "1a", 0.483, 0.3109, 0.0417], ["O", "1a", 0.5765, 0.9396, 0.774], ["O", "1a", 0.6306, 0.6018, 0.8781], ["O", "1a", 0.688, 0.0639, 0.2283], ["O", "1a", 0.8121, 0.3393, 0.5637]], "relaxed_in": "r²SCAN", "starting_structure": "a measured one from the Crystallography Open Database"}, "values": {"bulk_modulus_GPa": 22.5, "shear_modulus_GPa": 17.7, "young_modulus_GPa": 42.0, "poisson_ratio": 0.19, "elastically_stable": true, "elastic_constants_GPa": {"C11": 32.8, "C12": 7.2, "C13": 12.5, "C22": 60.9, "C23": 7.9, "C33": 67.8, "C44": 25.6, "C55": 12.0, "C66": 13.1, "C14": 1.5, "C15": 3.4, "C16": 0.5, "C24": 2.4, "C25": 1.7, "C26": -2.2, "C34": 0.9, "C35": 4.8, "C36": -2.2, "C45": 0.1, "C46": 0.0, "C56": 0.4}, "density_g_per_cm3": 5.15, "hydrostatic_bulk_modulus_GPa": 20.9, "bulk_modulus_bounds_GPa": [20.9, 24.1], "shear_modulus_bounds_GPa": [16.3, 19.1], "universal_anisotropy_index": 1.0, "bulk_over_shear_modulus": 1.27, "young_moduli_along_x_y_z_GPa": [29.3, 58.3, 61.2], "linear_compressibilities_along_x_y_z_per_TPa": [25.4, 12.8, 9.63], "longitudinal_sound_speed_km_per_s": 2.99, "transverse_sound_speed_km_per_s": 1.85, "mean_sound_speed_km_per_s": 2.04, "debye_temperature_K": 237, "minimum_lattice_thermal_conductivity_W_per_m_K": 0.57}, "ground_state": {"method": "r²SCAN", "program": "dft", "energy_above_hull_meV_per_atom": 0, "magnetic_order": "none"}, "run_times": {"this_property": ["r²SCAN relaxation in a fixed cell for the elastic constants, 13 runs (18 atoms, 60 k-points): from 33 s (3 steps) to 57 s (7 steps) on 16 vCPUs (AMD EPYC), summing to 10 min."]}}